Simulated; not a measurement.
{"material": "PdCu on Ge(001)", "family": "metallic compounds on silicon and germanium", "design": {"semiconductor": "Ge", "face": "(001)", "contact": "PdCu"}, "name": "PdCu on Ge(001)", "semiconductor": "Ge", "semiconductor_face": "(001)", "contact": "PdCu", "contact_structure": "relaxed from COD 9008813", "contact_space_group": "Pm-3m", "spin": "none, so any magnetic order is left out", "terminating_element": null, "segregated_element": null, "method": "Periodic cells of alternating semiconductor and contact, each with two interfaces and its own orientation of the contact, which takes the strain. The learned potential PET-MAD chose each cell's endings and arrangement. Our DFT code then relaxed all but the semiconductor's middle in r²SCAN (PAW, 480 eV). A barrier joins r²SCAN's Fermi level to the bulk's HSE06 band edges through the electrostatic potential in that middle, with spin–orbit coupling in the valence edge. It and the interface energy are means of the cell's two interfaces. The interface energy is against the bulk semiconductor and the strained contact, whose strain energy is the learned potential's, at the chemical potentials given, which are in the middle of any range that is left free, and against the pure element for any added atoms. That with no reservoir has each cell at the potentials that favour it least, of those that the two crystals allow. A relaxation has settled once its forces are under 0.12 eV/Å and the next step promises under 0.03 eV, or once they are under 0.35 eV/Å and two steps have gained under 0.03 eV.", "check_against_measurements": {"summary": "This method failed its comparison with measurements on such contacts. Against published barriers of 12 compound contacts on Si and Ge, half of them sputtered nitrides and most with one reading, it was 0.30 eV off (root mean square). The difference between two contacts was 0.36 eV off, which is worse than the 0.26 eV of predicting none, and had the right sign in only 7 of 18 pairs that differ by 0.2 eV or more. Three of the nitrides, including the worst miss, had an amorphous layer at the interface, which the calculation lacks, but it fails without them too. SiGe and interface energies are unchecked. So these values are this method's, and aren't known to be a real contact's.", "properties": {}}, "known_limit": "In the comparison with measurements, six of the seven contacts on Ge whose electron barriers were calculated under 0.35 eV measure 0.49 to 0.60 eV. So a low calculated electron barrier on Ge, or a high one for holes, is probably not a real contact's.", "notes": ["every interface is clean and at 0 K; the search lets the outer 3 to 4 Å of each crystal mix, which for a reactive metal can take up most or all of the contact, as that may be only 11 Å thick", "the search is short and can miss the lowest arrangement, and the barriers have no image lowering or band bending", "the k-mesh is shifted to leave out the zone's centre, so states at a band's very edge aren't sampled; a negative barrier means that the Fermi level lies in the band, and its size is rough", "VASP supplied the band edges' small steps from the k-mesh to the true extrema, and the spin–orbit shift"], "caution": "Some of these results are doubtful; see the notes after them.", "electron_barrier_eV": 0.6, "hole_barrier_eV": 0.05, "hse06_band_gap_eV": 0.65, "interface_energy_J_per_m2": -0.36, "interface_energy_with_no_reservoir_J_per_m2": -0.21, "values_are": "means over the cells", "cells_without_a_result": 0, "barrier_standard_error_eV": 0.07, "barrier_standard_error_is": "from the 0.14 eV by which such a contact's cells usually scatter", "chemical_potentials_against_the_elements_eV": {"Ge": 0.0, "Pd": -0.13, "Cu": -0.13}, "cells": [{"contact_face": "(100)", "contact_strains_percent": [-4.8, -4.8], "area_angstrom2": 80.5, "formula": "Cu39Ge84Pd53", "electron_barrier_eV": 0.63, "hole_barrier_eV": 0.03, "interface_energy_J_per_m2": -0.54, "rough_electron_barriers_at_the_semiconductors_upper_and_lower_faces_from_the_field_in_its_middle_eV": [0.71, 0.55], "depth_of_the_deepest_atom_whose_bonding_differs_from_the_bulks_angstrom": 5.6, "k_mesh": [4, 4, 1], "largest_force_eV_per_angstrom": 0.115, "relaxation_settled": true, "thickest_mixed_layer_angstrom": 5.7, "contact_atoms": 92, "contact_atoms_over_3.6_angstrom_from_the_semiconductors": 23, "structure_from_the_learned_potential": {"lattice_angstrom": [[4.013, 8.027, 0.0], [-8.027, 4.013, 0.0], [1.991, 3.575, 37.948]], "species": ["Pd", "Pd", "Pd", "Pd", "Pd", "Pd", "Pd", "Pd", "Pd", "Pd", "Ge", "Ge", "Ge", "Cu", "Cu", "Ge", "Cu", "Cu", "Pd", "Cu", "Cu", "Cu", "Pd", "Pd", "Ge", "Cu", "Ge", "Pd", "Ge", "Ge", "Cu", "Ge", "Pd", "Pd", "Pd", "Pd", "Ge", "Pd", "Pd", "Ge", "Ge", "Ge", "Ge", "Ge", "Pd", "Ge", "Ge", "Ge", "Ge", "Ge", "Ge", "Ge", "Ge", "Ge", "Ge", "Ge", "Ge", "Ge", "Ge", "Ge", "Ge", "Ge", "Ge", "Ge", "Ge", "Ge", "Ge", "Ge", "Ge", "Ge", "Ge", "Ge", "Ge", "Ge", "Ge", "Ge", "Ge", "Ge", "Ge", "Ge", "Ge", "Ge", "Ge", "Ge", "Ge", "Ge", "Ge", "Ge", "Ge", "Ge", "Ge", "Ge", "Ge", "Ge", "Ge", "Ge", "Ge", "Ge", "Ge", "Ge", "Ge", "Ge", "Ge", "Ge", "Ge", "Pd", "Pd", "Pd", "Pd", "Pd", "Ge", "Ge", "Ge", "Ge", "Pd", "Pd", "Ge", "Pd", "Pd", "Pd", "Pd", "Cu", "Cu", "Cu", "Pd", "Ge", "Cu", "Cu", "Cu", "Cu", "Cu", "Ge", "Cu", "Ge", "Cu", "Ge", "Pd", "Pd", "Pd", "Pd", "Pd", "Pd", "Pd", "Pd", "Pd", "Pd", "Cu", "Cu", "Cu", "Cu", "Cu", "Cu", "Cu", "Cu", "Cu", "Cu", "Pd", "Pd", "Pd", "Pd", "Pd", "Pd", "Pd", "Pd", "Pd", "Pd", "Cu", "Cu", "Cu", "Cu", "Cu", "Cu", "Cu", "Cu", "Cu", "Cu"], "cartesian_positions_angstrom": [[-1.893, 6.595, -15.641], [-4.732, 6.981, -15.62], [1.459, 8.971, -15.575], [-4.258, 9.813, -15.595], [1.014, 6.193, -15.545], [-2.245, 3.785, -15.53], [0.581, 3.364, -15.478], [0.179, 0.589, -15.491], [-1.542, 9.404, -15.502], [-5.163, 4.203, -15.349], [-3.796, 2.476, -14.164], [-3.504, 5.491, -14.025], [2.271, 4.643, -14.001], [-0.219, 7.77, -13.987], [-0.675, 5.052, -13.942], [-2.882, 10.97, -13.874], [-0.888, 2.128, -13.74], [2.652, 7.499, -13.698], [-3.2, 7.935, -13.5], [-6.338, 6.076, -13.455], [1.228, 9.14, -12.508], [-1.427, 9.515, -12.445], [-2.396, 3.871, -12.436], [1.033, 5.991, -12.323], [-1.43, 6.824, -12.161], [-4.827, 4.68, -12.028], [0.17, 3.436, -11.883], [-4.271, 9.663, -11.657], [-7.066, 3.88, -11.298], [-4.309, 7.234, -11.323], [2.623, 7.878, -11.073], [-3.851, 2.641, -10.818], [-0.093, 8.063, -10.493], [-6.318, 6.097, -10.364], [-0.859, 5.24, -10.383], [-1.377, 2.264, -10.227], [1.788, 5.873, -9.955], [-2.053, 10.06, -9.862], [-3.472, 5.785, -9.505], [-2.012, 7.734, -8.783], [-6.098, 4.218, -8.62], [2.078, 8.111, -8.623], [1.913, 3.814, -8.588], [-1.914, 4.016, -8.493], [-3.558, 2.043, -8.43], [-0.071, 7.88, -7.169], [-4.01, 8.048, -7.254], [-4.11, 4.183, -7.136], [4.01, 8.035, -7.113], [0.023, 3.976, -7.02], [-0.012, 10.026, -5.743], [-4.005, 6.133, -5.673], [-4.012, 10.018, -5.73], [-0.011, 1.971, -5.648], [0.02, 5.978, -5.641], [2.007, 6.02, -4.257], [-2.007, 2.007, -4.257], [-2.007, 6.02, -4.257], [-2.007, 10.033, -4.257], [-6.02, 6.02, -4.257], [2.007, 8.027, -2.838], [-2.007, 4.013, -2.838], [-2.007, 8.027, -2.838], [-6.02, 4.013, -2.838], [-6.02, 8.027, -2.838], [-4.013, 8.027, -1.419], [0.0, 0.0, -1.419], [0.0, 4.013, -1.419], [0.0, 8.027, -1.419], [-4.013, 4.013, -1.419], [-4.013, 10.033, 0.0], [0.0, 2.007, 0.0], [0.0, 6.02, 0.0], [0.0, 10.033, 0.0], [-4.013, 6.02, 0.0], [-2.007, 6.02, 1.419], [-2.007, 10.033, 1.419], [-6.02, 6.02, 1.419], [2.007, 6.02, 1.419], [-2.007, 2.007, 1.419], [-2.007, 8.027, 2.838], [-6.02, 4.013, 2.838], [-6.02, 8.027, 2.838], [2.007, 8.027, 2.838], [-2.007, 4.013, 2.838], [0.0, 4.013, 4.257], [0.0, 8.027, 4.257], [-4.013, 4.013, 4.257], [-4.013, 8.027, 4.257], [0.0, 0.0, 4.257], [-0.05, 6.014, 5.7], [-0.028, 10.055, 5.674], [-3.983, 6.026, 5.743], [-4.013, 10.009, 5.711], [0.017, 2.005, 5.628], [-1.985, 2.048, 7.002], [1.964, 5.982, 7.082], [-6.045, 5.988, 7.085], [-2.0, 10.043, 7.182], [-1.999, 6.066, 7.298], [2.043, 8.064, 8.368], [1.804, 3.965, 8.491], [-6.322, 4.049, 8.568], [-1.86, 3.908, 8.622], [-1.468, 8.146, 8.718], [-3.948, 7.984, 9.384], [-0.234, 0.405, 10.008], [0.028, 3.669, 10.151], [0.556, 8.334, 10.25], [-1.752, 6.285, 10.446], [-3.289, 2.837, 10.434], [-4.237, 10.077, 10.575], [-4.407, 6.102, 10.77], [0.672, 5.915, 10.888], [-5.567, 3.934, 10.916], [-2.018, 9.131, 11.053], [-7.048, 5.892, 11.752], [-1.46, 1.992, 12.036], [-5.784, 8.102, 11.915], [-3.147, 4.621, 12.234], [2.377, 6.983, 12.44], [-3.202, 7.366, 12.52], [-0.624, 4.608, 12.574], [-0.435, 7.317, 12.627], [-0.097, 10.033, 12.714], [-2.698, 10.644, 12.948], [0.162, 0.499, 13.822], [-5.044, 4.074, 13.943], [0.587, 2.953, 13.978], [-4.346, 9.151, 13.973], [-1.772, 8.718, 14.084], [1.499, 8.769, 14.092], [-1.938, 6.04, 14.133], [1.018, 5.557, 14.148], [-2.185, 3.354, 14.179], [-4.691, 6.57, 14.275], [2.572, 6.977, 15.544], [-2.696, 10.639, 15.558], [-0.211, 7.351, 15.576], [-3.94, 2.13, 15.644], [-6.311, 5.379, 15.777], [-5.889, 8.166, 15.883], [-0.617, 4.533, 15.792], [-3.49, 4.915, 15.834], [-1.032, 1.729, 15.818], [-3.124, 7.719, 15.885], [-7.887, 4.089, 17.41], [-4.244, 9.497, 17.374], [-4.715, 6.493, 17.495], [-5.123, 3.67, 17.414], [1.3, 8.551, 17.396], [0.927, 5.862, 17.427], [0.513, 2.925, 17.492], [-1.439, 9.001, 17.366], [-1.794, 6.164, 17.411], [-2.292, 3.305, 17.427], [2.536, 6.975, 19.064], [-5.871, 8.204, 19.002], [-6.299, 5.314, 19.073], [-2.677, 10.545, 19.109], [-0.273, 7.378, 19.118], [-0.664, 4.576, 19.09], [-1.092, 1.734, 19.076], [-3.068, 7.773, 18.984], [-3.459, 4.928, 19.054], [-3.881, 2.116, 19.111], [-7.928, 4.15, 20.687], [-4.314, 9.317, 20.705], [-4.663, 6.6, 20.658], [-5.079, 3.761, 20.694], [1.38, 8.541, 20.757], [0.996, 5.763, 20.723], [0.584, 2.961, 20.667], [-1.545, 8.899, 20.724], [-1.928, 6.177, 20.74], [-2.261, 3.369, 20.745]]}, "structure_relaxed_in_r2scan": {"lattice_angstrom": [[4.013, 8.027, 0.0], [-8.027, 4.013, 0.0], [2.006, 3.575, 37.875]], "species": ["Pd", "Pd", "Pd", "Pd", "Pd", "Pd", "Pd", "Pd", "Pd", "Pd", "Ge", "Ge", "Ge", "Cu", "Cu", "Ge", "Cu", "Cu", "Pd", "Cu", "Cu", "Cu", "Pd", "Pd", "Ge", "Cu", "Ge", "Pd", "Ge", "Ge", "Cu", "Ge", "Pd", "Pd", "Pd", "Pd", "Ge", "Pd", "Pd", "Ge", "Ge", "Ge", "Ge", "Ge", "Pd", "Ge", "Ge", "Ge", "Ge", "Ge", "Ge", "Ge", "Ge", "Ge", "Ge", "Ge", "Ge", "Ge", "Ge", "Ge", "Ge", "Ge", "Ge", "Ge", "Ge", "Ge", "Ge", "Ge", "Ge", "Ge", "Ge", "Ge", "Ge", "Ge", "Ge", "Ge", "Ge", "Ge", "Ge", "Ge", "Ge", "Ge", "Ge", "Ge", "Ge", "Ge", "Ge", "Ge", "Ge", "Ge", "Ge", "Ge", "Ge", "Ge", "Ge", "Ge", "Ge", "Ge", "Ge", "Ge", "Ge", "Ge", "Ge", "Ge", "Ge", "Pd", "Pd", "Pd", "Pd", "Pd", "Ge", "Ge", "Ge", "Ge", "Pd", "Pd", "Ge", "Pd", "Pd", "Pd", "Pd", "Cu", "Cu", "Cu", "Pd", "Ge", "Cu", "Cu", "Cu", "Cu", "Cu", "Ge", "Cu", "Ge", "Cu", "Ge", "Pd", "Pd", "Pd", "Pd", "Pd", "Pd", "Pd", "Pd", "Pd", "Pd", "Cu", "Cu", "Cu", "Cu", "Cu", "Cu", "Cu", "Cu", "Cu", "Cu", "Pd", "Pd", "Pd", "Pd", "Pd", "Pd", "Pd", "Pd", "Pd", "Pd", "Cu", "Cu", "Cu", "Cu", "Cu", "Cu", "Cu", "Cu", "Cu", "Cu"], "cartesian_positions_angstrom": [[-1.871, 6.606, -15.657], [-4.743, 6.994, -15.554], [1.408, 8.951, -15.536], [-4.278, 9.828, -15.536], [0.981, 6.238, -15.51], [-2.271, 3.784, -15.546], [0.536, 3.369, -15.504], [0.15, 0.607, -15.45], [-1.538, 9.404, -15.466], [-5.17, 4.208, -15.246], [-3.792, 2.478, -14.139], [-3.423, 5.514, -14.042], [2.175, 4.634, -14.015], [-0.33, 7.728, -13.858], [-0.68, 5.032, -13.932], [-2.9, 10.999, -13.83], [-0.965, 2.189, -13.73], [2.619, 7.526, -13.679], [-3.137, 7.961, -13.504], [-6.39, 6.031, -13.49], [1.19, 9.151, -12.502], [-1.427, 9.544, -12.414], [-2.383, 3.979, -12.316], [1.018, 6.045, -12.311], [-1.561, 6.561, -11.978], [-4.9, 4.606, -12.098], [0.229, 3.376, -11.908], [-4.211, 9.787, -11.738], [-7.104, 3.968, -11.162], [-4.36, 7.371, -11.416], [2.566, 7.896, -11.056], [-3.854, 2.633, -10.801], [-0.158, 8.028, -10.522], [-6.174, 6.121, -10.324], [-0.497, 5.079, -10.215], [-1.359, 2.265, -10.252], [1.953, 5.857, -9.943], [-2.065, 10.1, -9.842], [-3.125, 5.806, -9.982], [-2.118, 7.785, -8.79], [-6.099, 4.254, -8.581], [2.081, 8.1, -8.609], [1.918, 3.82, -8.539], [-1.981, 4.016, -8.48], [-3.558, 1.972, -8.418], [-0.128, 7.828, -7.228], [-4.032, 8.041, -7.2], [-4.109, 4.154, -7.13], [4.007, 8.028, -7.097], [-0.021, 3.964, -7.032], [-0.016, 9.979, -5.744], [-4.004, 6.113, -5.661], [-4.009, 10.015, -5.707], [-0.006, 1.968, -5.638], [0.018, 5.969, -5.643], [2.007, 6.02, -4.257], [-2.007, 2.007, -4.257], [-2.007, 6.02, -4.257], [-2.007, 10.033, -4.257], [-6.02, 6.02, -4.257], [2.007, 8.027, -2.838], [-2.007, 4.013, -2.838], [-2.007, 8.027, -2.838], [-6.02, 4.013, -2.838], [-6.02, 8.027, -2.838], [-4.013, 8.027, -1.419], [0.0, 0.0, -1.419], [0.0, 4.013, -1.419], [0.0, 8.027, -1.419], [-4.013, 4.013, -1.419], [-4.013, 10.033, 0.0], [0.0, 2.007, 0.0], [0.0, 6.02, 0.0], [0.0, 10.033, 0.0], [-4.013, 6.02, 0.0], [-2.007, 6.02, 1.419], [-2.007, 10.033, 1.419], [-6.02, 6.02, 1.419], [2.007, 6.02, 1.419], [-2.007, 2.007, 1.419], [-2.007, 8.027, 2.838], [-6.02, 4.013, 2.838], [-6.02, 8.027, 2.838], [2.007, 8.027, 2.838], [-2.007, 4.013, 2.838], [0.0, 4.013, 4.257], [0.0, 8.027, 4.257], [-4.013, 4.013, 4.257], [-4.013, 8.027, 4.257], [0.0, 0.0, 4.257], [-0.041, 6.014, 5.687], [-0.021, 10.055, 5.664], [-3.984, 6.025, 5.732], [-3.992, 10.009, 5.703], [0.026, 2.005, 5.621], [-1.974, 2.035, 6.986], [1.981, 5.985, 7.063], [-6.04, 5.988, 7.091], [-1.978, 10.038, 7.17], [-1.989, 6.05, 7.262], [2.067, 8.054, 8.356], [1.807, 3.981, 8.493], [-6.334, 4.034, 8.564], [-1.842, 3.9, 8.586], [-1.478, 8.123, 8.689], [-3.934, 7.951, 9.404], [-0.232, 0.32, 10.035], [0.022, 3.69, 10.163], [0.564, 8.31, 10.241], [-1.738, 6.302, 10.508], [-3.259, 2.83, 10.418], [-4.252, 10.005, 10.633], [-4.455, 6.111, 10.819], [0.7, 5.915, 10.908], [-5.573, 3.93, 10.934], [-1.996, 9.13, 11.034], [-7.07, 5.875, 11.754], [-1.449, 1.979, 12.049], [-5.813, 8.07, 11.983], [-3.148, 4.625, 12.209], [2.389, 6.991, 12.48], [-3.185, 7.366, 12.518], [-0.63, 4.605, 12.576], [-0.402, 7.312, 12.659], [-0.086, 10.048, 12.715], [-2.69, 10.638, 12.914], [0.171, 0.469, 13.859], [-5.052, 4.077, 13.954], [0.54, 2.945, 13.995], [-4.331, 9.159, 13.975], [-1.773, 8.722, 14.079], [1.467, 8.761, 14.107], [-1.947, 6.042, 14.138], [0.943, 5.589, 14.181], [-2.198, 3.376, 14.166], [-4.686, 6.581, 14.278], [2.546, 6.995, 15.556], [-2.716, 10.643, 15.538], [-0.242, 7.368, 15.612], [-3.943, 2.145, 15.642], [-6.309, 5.393, 15.781], [-5.885, 8.186, 15.843], [-0.647, 4.536, 15.816], [-3.491, 4.915, 15.837], [-1.049, 1.752, 15.802], [-3.112, 7.726, 15.888], [-7.889, 4.096, 17.397], [-4.25, 9.501, 17.363], [-4.72, 6.514, 17.473], [-5.151, 3.667, 17.403], [1.298, 8.554, 17.402], [0.939, 5.861, 17.422], [0.528, 2.94, 17.468], [-1.453, 9.023, 17.372], [-1.809, 6.166, 17.421], [-2.318, 3.299, 17.432], [2.546, 6.973, 19.062], [-5.868, 8.204, 18.985], [-6.3, 5.328, 19.045], [-2.688, 10.557, 19.099], [-0.283, 7.382, 19.098], [-0.661, 4.574, 19.05], [-1.078, 1.742, 19.042], [-3.085, 7.78, 18.966], [-3.488, 4.94, 19.023], [-3.902, 2.127, 19.106], [-7.917, 4.171, 20.671], [-4.292, 9.303, 20.694], [-4.659, 6.61, 20.652], [-5.1, 3.782, 20.677], [1.388, 8.559, 20.702], [0.97, 5.738, 20.676], [0.593, 2.962, 20.64], [-1.577, 8.905, 20.702], [-1.954, 6.176, 20.694], [-2.254, 3.392, 20.669]]}}, {"contact_face": "(110)", "contact_strains_percent": [1.0, -4.8], "area_angstrom2": 48.3, "formula": "Cu24Ge51Pd31", "electron_barrier_eV": 0.53, "hole_barrier_eV": 0.12, "interface_energy_J_per_m2": -0.46, "rough_electron_barriers_at_the_semiconductors_upper_and_lower_faces_from_the_field_in_its_middle_eV": [0.45, 0.61], "depth_of_the_deepest_atom_whose_bonding_differs_from_the_bulks_angstrom": 4.2, "k_mesh": [6, 4, 1], "largest_force_eV_per_angstrom": 0.059, "relaxation_settled": true, "thickest_mixed_layer_angstrom": 5.2, "contact_atoms": 55, "contact_atoms_over_3.6_angstrom_from_the_semiconductors": 13, "structure_from_the_learned_potential": {"lattice_angstrom": [[4.013, 4.013, 0.0], [-8.027, 4.013, 0.0], [1.647, -0.649, 38.025]], "species": ["Cu", "Ge", "Cu", "Cu", "Pd", "Pd", "Pd", "Cu", "Ge", "Ge", "Pd", "Cu", "Ge", "Cu", "Pd", "Ge", "Pd", "Pd", "Pd", "Pd", "Ge", "Pd", "Ge", "Ge", "Ge", "Ge", "Ge", "Ge", "Ge", "Ge", "Ge", "Ge", "Ge", "Ge", "Ge", "Ge", "Ge", "Ge", "Ge", "Ge", "Ge", "Ge", "Ge", "Ge", "Ge", "Ge", "Ge", "Ge", "Ge", "Ge", "Ge", "Ge", "Ge", "Ge", "Ge", "Ge", "Ge", "Ge", "Ge", "Ge", "Ge", "Cu", "Ge", "Pd", "Pd", "Pd", "Pd", "Cu", "Ge", "Ge", "Pd", "Ge", "Pd", "Pd", "Pd", "Pd", "Cu", "Cu", "Cu", "Ge", "Cu", "Ge", "Pd", "Pd", "Pd", "Pd", "Cu", "Cu", "Cu", "Cu", "Pd", "Pd", "Pd", "Pd", "Cu", "Cu", "Cu", "Cu", "Pd", "Pd", "Pd", "Pd", "Cu", "Cu", "Cu", "Cu"], "cartesian_positions_angstrom": [[-0.803, 2.269, -15.43], [1.558, 1.763, -14.988], [-3.291, 2.757, -15.235], [-1.35, 4.711, -15.157], [1.528, 4.202, -15.144], [-5.872, 3.373, -14.666], [-4.041, 5.72, -14.598], [-0.168, 0.428, -13.773], [0.213, 4.891, -13.263], [-4.013, 3.754, -13.055], [-1.856, 2.545, -13.032], [-2.053, 5.394, -12.834], [-4.222, 6.49, -12.102], [2.0, 4.03, -11.934], [-6.149, 3.802, -11.802], [0.038, 1.765, -11.618], [-0.552, 4.113, -10.952], [-3.421, 4.547, -10.713], [-5.949, 6.061, -10.182], [-2.401, 1.898, -10.136], [-0.901, 6.429, -10.098], [-0.051, 0.107, -9.805], [-1.984, 3.789, -8.666], [1.787, 3.979, -8.64], [-5.886, 4.173, -8.559], [3.966, 4.008, -7.173], [-3.908, 4.076, -7.1], [-0.087, 4.002, -7.086], [-4.002, 6.058, -5.682], [-0.003, 1.984, -5.698], [-0.006, 6.044, -5.698], [-2.007, 2.007, -4.257], [-2.007, 6.02, -4.257], [-6.02, 6.02, -4.257], [-2.007, 4.013, -2.838], [-6.02, 4.013, -2.838], [2.007, 4.013, -2.838], [0.0, 0.0, -1.419], [0.0, 4.013, -1.419], [-4.013, 4.013, -1.419], [0.0, 2.007, 0.0], [0.0, 6.02, 0.0], [-4.013, 6.02, 0.0], [-2.007, 6.02, 1.419], [2.007, 2.007, 1.419], [-2.007, 2.007, 1.419], [-6.02, 4.013, 2.838], [2.007, 4.013, 2.838], [-2.007, 4.013, 2.838], [0.0, 4.013, 4.257], [-4.013, 4.013, 4.257], [-8.027, 4.013, 4.257], [0.018, 6.012, 5.688], [-4.026, 6.019, 5.682], [-0.003, 2.012, 5.698], [-2.006, 6.015, 7.06], [-6.029, 5.889, 7.14], [-2.003, 2.103, 7.154], [2.202, 3.966, 8.454], [-5.948, 3.839, 8.724], [-2.298, 4.185, 8.67], [-1.41, 2.068, 9.739], [0.003, 4.221, 9.785], [1.278, 2.009, 9.922], [-4.132, 4.706, 10.181], [-4.03, 7.54, 10.124], [-1.283, 6.178, 10.601], [-6.179, 4.168, 12.039], [2.615, 2.435, 11.961], [-0.38, 1.362, 11.881], [-1.325, 3.689, 12.038], [-3.799, 3.319, 12.36], [1.175, 5.029, 11.871], [-3.128, 5.848, 12.607], [0.84, 1.73, 13.978], [2.844, 3.723, 13.985], [-1.861, 2.234, 14.117], [-4.716, 4.976, 14.434], [-4.205, 2.597, 14.765], [0.211, 4.204, 14.14], [-2.204, 4.612, 14.734], [-2.671, 7.239, 14.606], [-0.574, 3.014, 16.241], [-3.57, 5.997, 16.608], [1.422, 5.014, 16.253], [-5.554, 3.994, 16.676], [-0.061, 0.517, 16.274], [-3.043, 3.486, 16.818], [1.97, 2.488, 16.249], [-1.06, 5.487, 16.834], [-2.139, 4.576, 18.987], [2.863, 3.581, 18.42], [-4.153, 2.579, 18.996], [0.869, 1.589, 18.444], [-1.659, 2.082, 18.47], [-4.661, 5.093, 18.85], [0.354, 4.104, 18.469], [-2.669, 7.097, 18.815], [-3.526, 5.982, 21.004], [1.467, 4.985, 20.678], [-5.609, 3.938, 21.055], [-0.507, 2.968, 20.65], [-3.002, 3.477, 21.17], [2.013, 2.496, 20.62], [-1.011, 5.44, 21.185], [-0.043, 0.458, 20.566]]}, "structure_relaxed_in_r2scan": {"lattice_angstrom": [[4.013, 4.013, 0.0], [-8.027, 4.013, 0.0], [1.616, -0.65, 37.983]], "species": ["Cu", "Ge", "Cu", "Cu", "Pd", "Pd", "Pd", "Cu", "Ge", "Ge", "Pd", "Cu", "Ge", "Cu", "Pd", "Ge", "Pd", "Pd", "Pd", "Pd", "Ge", "Pd", "Ge", "Ge", "Ge", "Ge", "Ge", "Ge", "Ge", "Ge", "Ge", "Ge", "Ge", "Ge", "Ge", "Ge", "Ge", "Ge", "Ge", "Ge", "Ge", "Ge", "Ge", "Ge", "Ge", "Ge", "Ge", "Ge", "Ge", "Ge", "Ge", "Ge", "Ge", "Ge", "Ge", "Ge", "Ge", "Ge", "Ge", "Ge", "Ge", "Cu", "Ge", "Pd", "Pd", "Pd", "Pd", "Cu", "Ge", "Ge", "Pd", "Ge", "Pd", "Pd", "Pd", "Pd", "Cu", "Cu", "Cu", "Ge", "Cu", "Ge", "Pd", "Pd", "Pd", "Pd", "Cu", "Cu", "Cu", "Cu", "Pd", "Pd", "Pd", "Pd", "Cu", "Cu", "Cu", "Cu", "Pd", "Pd", "Pd", "Pd", "Cu", "Cu", "Cu", "Cu"], "cartesian_positions_angstrom": [[-0.776, 2.266, -15.422], [1.569, 1.763, -14.957], [-3.256, 2.784, -15.205], [-1.314, 4.708, -15.128], [1.51, 4.211, -15.13], [-5.848, 3.368, -14.634], [-4.015, 5.676, -14.59], [-0.165, 0.374, -13.788], [0.229, 4.908, -13.221], [-3.997, 3.715, -13.019], [-1.818, 2.537, -13.022], [-2.046, 5.374, -12.791], [-4.228, 6.465, -12.106], [2.038, 4.047, -11.915], [-6.138, 3.78, -11.786], [0.074, 1.716, -11.648], [-0.485, 4.07, -10.936], [-3.439, 4.548, -10.697], [-5.965, 6.077, -10.168], [-2.396, 1.928, -10.132], [-0.926, 6.381, -10.04], [-0.034, 0.105, -9.783], [-2.006, 3.825, -8.648], [1.797, 3.998, -8.623], [-5.92, 4.19, -8.513], [3.954, 4.015, -7.145], [-3.918, 4.077, -7.085], [-0.095, 3.995, -7.089], [-4.011, 6.062, -5.674], [-0.007, 1.99, -5.691], [-0.01, 6.035, -5.696], [-2.007, 2.007, -4.257], [-2.007, 6.02, -4.257], [-6.02, 6.02, -4.257], [-2.007, 4.013, -2.838], [-6.02, 4.013, -2.838], [2.007, 4.013, -2.838], [0.0, 0.0, -1.419], [0.0, 4.013, -1.419], [-4.013, 4.013, -1.419], [0.0, 2.007, 0.0], [0.0, 6.02, 0.0], [-4.013, 6.02, 0.0], [-2.007, 6.02, 1.419], [2.007, 2.007, 1.419], [-2.007, 2.007, 1.419], [-6.02, 4.013, 2.838], [2.007, 4.013, 2.838], [-2.007, 4.013, 2.838], [0.0, 4.013, 4.257], [-4.013, 4.013, 4.257], [-8.027, 4.013, 4.257], [0.0, 6.012, 5.683], [-4.02, 6.019, 5.673], [-0.01, 2.017, 5.696], [-2.006, 6.029, 7.066], [-6.032, 5.884, 7.115], [-2.016, 2.1, 7.145], [2.196, 3.971, 8.44], [-5.923, 3.857, 8.721], [-2.292, 4.172, 8.668], [-1.342, 2.053, 9.728], [0.014, 4.234, 9.801], [1.351, 2.018, 9.883], [-4.102, 4.693, 10.201], [-4.019, 7.568, 10.121], [-1.31, 6.188, 10.58], [-6.182, 4.198, 12.048], [2.635, 2.448, 11.955], [-0.395, 1.372, 11.898], [-1.344, 3.696, 11.984], [-3.818, 3.345, 12.415], [1.143, 5.09, 11.887], [-3.113, 5.859, 12.614], [0.832, 1.724, 14.005], [2.83, 3.709, 14.012], [-1.872, 2.241, 14.085], [-4.729, 4.961, 14.415], [-4.232, 2.56, 14.771], [0.199, 4.2, 14.108], [-2.183, 4.634, 14.74], [-2.667, 7.236, 14.604], [-0.575, 3.014, 16.222], [-3.569, 5.987, 16.591], [1.422, 4.999, 16.238], [-5.549, 3.979, 16.683], [-0.06, 0.526, 16.272], [-3.04, 3.473, 16.795], [1.974, 2.468, 16.247], [-1.056, 5.476, 16.854], [-2.14, 4.56, 18.976], [2.872, 3.575, 18.397], [-4.145, 2.573, 18.981], [0.881, 1.577, 18.427], [-1.644, 2.07, 18.458], [-4.653, 5.093, 18.845], [0.361, 4.088, 18.466], [-2.665, 7.074, 18.808], [-3.533, 5.982, 21.006], [1.476, 4.98, 20.665], [-5.598, 3.94, 21.035], [-0.503, 2.966, 20.639], [-3.006, 3.472, 21.153], [2.014, 2.494, 20.591], [-1.011, 5.444, 21.167], [-0.036, 0.453, 20.551]]}}, {"contact_face": "(100)", "contact_strains_percent": [0.4, 0.4], "area_angstrom2": 80.5, "formula": "Cu36Ge78Pd47", "electron_barrier_eV": 0.65, "hole_barrier_eV": -0.0, "interface_energy_J_per_m2": -0.31, "depth_of_the_deepest_atom_whose_bonding_differs_from_the_bulks_angstrom": 5.7, "k_mesh": [4, 4, 1], "largest_force_eV_per_angstrom": 0.044, "relaxation_settled": true, "thickest_mixed_layer_angstrom": 5.1, "contact_atoms": 83, "contact_atoms_over_3.6_angstrom_from_the_semiconductors": 19, "structure_from_the_learned_potential": {"lattice_angstrom": [[4.013, 8.027, 0.0], [-8.027, 4.013, 0.0], [-0.77, 2.852, 34.752]], "species": ["Pd", "Pd", "Pd", "Pd", "Pd", "Pd", "Pd", "Pd", "Pd", "Ge", "Ge", "Cu", "Ge", "Cu", "Ge", "Cu", "Cu", "Cu", "Cu", "Pd", "Cu", "Ge", "Pd", "Pd", "Ge", "Ge", "Ge", "Cu", "Cu", "Pd", "Pd", "Pd", "Pd", "Ge", "Pd", "Pd", "Pd", "Ge", "Ge", "Ge", "Ge", "Ge", "Ge", "Ge", "Ge", "Ge", "Ge", "Ge", "Ge", "Ge", "Ge", "Ge", "Ge", "Ge", "Ge", "Ge", "Ge", "Ge", "Ge", "Ge", "Ge", "Ge", "Ge", "Ge", "Ge", "Ge", "Ge", "Ge", "Ge", "Ge", "Ge", "Ge", "Ge", "Ge", "Ge", "Ge", "Ge", "Ge", "Ge", "Ge", "Ge", "Ge", "Ge", "Ge", "Ge", "Ge", "Ge", "Ge", "Ge", "Ge", "Ge", "Ge", "Pd", "Ge", "Ge", "Ge", "Pd", "Pd", "Ge", "Ge", "Pd", "Ge", "Pd", "Ge", "Pd", "Ge", "Cu", "Pd", "Ge", "Cu", "Cu", "Pd", "Pd", "Pd", "Cu", "Cu", "Ge", "Cu", "Cu", "Ge", "Ge", "Cu", "Ge", "Pd", "Cu", "Ge", "Pd", "Pd", "Pd", "Pd", "Pd", "Pd", "Pd", "Pd", "Cu", "Cu", "Cu", "Cu", "Cu", "Cu", "Cu", "Cu", "Cu", "Pd", "Pd", "Pd", "Pd", "Pd", "Pd", "Pd", "Pd", "Pd", "Cu", "Cu", "Cu", "Cu", "Cu", "Cu", "Cu", "Cu", "Cu"], "cartesian_positions_angstrom": [[-3.56, 2.214, -15.232], [1.738, 6.568, -15.264], [0.33, 3.635, -15.219], [-4.974, 6.33, -14.996], [-2.188, 5.047, -15.152], [-3.568, 9.236, -14.984], [-0.918, 0.982, -15.163], [-0.838, 7.786, -15.076], [-6.4, 3.755, -14.828], [-2.926, 7.12, -13.85], [-1.646, 2.877, -13.839], [-5.764, 8.506, -13.791], [-0.073, 5.778, -13.782], [-4.119, 4.109, -13.668], [-4.576, 11.1, -13.558], [-1.396, 9.814, -13.41], [-7.006, 5.956, -13.336], [1.113, 8.557, -13.281], [-3.625, 9.139, -12.278], [-2.009, 4.839, -12.334], [-4.505, 6.112, -12.28], [-5.968, 3.982, -12.171], [-1.284, 7.563, -11.978], [-0.264, 0.252, -11.429], [-0.303, 2.915, -11.459], [-5.737, 8.102, -11.488], [-0.058, 9.713, -11.329], [0.336, 5.438, -11.391], [1.221, 7.66, -10.946], [-4.017, 4.104, -10.51], [-2.262, 10.208, -10.299], [-6.281, 5.988, -10.212], [-2.024, 2.012, -10.011], [-1.901, 5.821, -10.041], [-3.686, 7.455, -10.085], [2.912, 5.933, -9.948], [0.321, 6.037, -8.871], [2.112, 7.996, -8.633], [-6.015, 4.054, -8.663], [2.009, 3.929, -8.62], [-1.972, 8.466, -8.584], [-2.02, 3.843, -8.444], [0.042, 8.074, -7.174], [-3.99, 8.018, -7.168], [4.069, 7.989, -7.135], [0.016, 3.993, -7.077], [-4.072, 4.05, -7.106], [0.004, 10.063, -5.689], [-4.009, 6.041, -5.687], [-4.017, 10.016, -5.696], [0.014, 1.96, -5.684], [-0.006, 6.052, -5.7], [2.007, 6.02, -4.257], [-2.007, 2.007, -4.257], [-2.007, 6.02, -4.257], [-2.007, 10.033, -4.257], [-6.02, 6.02, -4.257], [2.007, 8.027, -2.838], [-2.007, 4.013, -2.838], [-2.007, 8.027, -2.838], [-6.02, 4.013, -2.838], [-6.02, 8.027, -2.838], [-4.013, 8.027, -1.419], [0.0, 0.0, -1.419], [0.0, 4.013, -1.419], [0.0, 8.027, -1.419], [-4.013, 4.013, -1.419], [-4.013, 10.033, 0.0], [0.0, 2.007, 0.0], [0.0, 6.02, 0.0], [0.0, 10.033, 0.0], [-4.013, 6.02, 0.0], [-2.007, 6.02, 1.419], [-2.007, 10.033, 1.419], [-6.02, 6.02, 1.419], [2.007, 6.02, 1.419], [-2.007, 2.007, 1.419], [-2.007, 8.027, 2.838], [-6.02, 4.013, 2.838], [-6.02, 8.027, 2.838], [2.007, 8.027, 2.838], [-2.007, 4.013, 2.838], [0.0, 4.013, 4.257], [0.0, 8.027, 4.257], [-4.013, 4.013, 4.257], [-4.013, 8.027, 4.257], [0.0, 0.0, 4.257], [0.179, 5.971, 5.759], [0.05, 10.082, 5.764], [-4.01, 6.05, 5.608], [-4.223, 9.987, 5.722], [-0.023, 2.013, 5.716], [1.986, 5.226, 7.278], [-2.106, 9.663, 6.987], [-2.052, 6.902, 6.809], [-5.926, 6.667, 6.96], [3.873, 9.398, 8.175], [-0.934, 4.918, 7.884], [2.489, 7.386, 8.284], [-2.067, 2.752, 7.343], [-0.276, 10.648, 8.641], [-7.186, 8.202, 9.426], [-4.788, 7.37, 9.236], [-5.751, 4.744, 8.661], [-3.236, 10.797, 9.067], [-2.675, 5.83, 9.357], [-1.44, 3.126, 9.815], [-2.063, 8.226, 9.046], [0.366, 8.246, 9.119], [-0.784, 0.359, 10.599], [-3.073, 1.618, 10.91], [-0.478, 6.256, 10.495], [-4.46, 4.942, 10.738], [-5.61, 9.849, 10.407], [-1.464, 10.529, 10.959], [-6.966, 6.073, 10.61], [-3.432, 8.922, 11.097], [-0.997, 8.402, 11.935], [0.422, 4.326, 11.912], [1.427, 7.305, 12.092], [-1.08, 2.235, 12.197], [-5.141, 7.256, 11.89], [-2.386, 5.814, 12.26], [-4.487, 11.972, 13.36], [-3.6, 3.295, 12.469], [-6.311, 4.409, 12.381], [-7.018, 6.522, 13.58], [-5.63, 9.331, 13.331], [-1.723, 10.399, 13.615], [0.921, 9.159, 13.679], [-3.074, 7.955, 13.417], [-4.39, 5.374, 13.694], [-1.568, 4.014, 13.8], [-0.352, 6.507, 13.6], [-1.122, 8.466, 15.212], [1.728, 7.114, 15.123], [-3.798, 9.93, 15.081], [-2.382, 6.073, 15.238], [0.58, 4.614, 15.097], [-5.042, 7.462, 15.062], [-3.72, 3.233, 15.162], [-1.014, 1.818, 15.126], [-6.472, 4.437, 15.061], [-0.263, 6.504, 16.649], [-5.652, 9.262, 16.787], [-3.159, 7.993, 16.722], [-1.576, 3.923, 16.533], [-6.993, 6.547, 16.498], [-4.488, 5.309, 16.526], [1.01, 9.167, 16.565], [-4.384, 11.896, 16.642], [-1.771, 10.58, 16.611], [-1.011, 8.573, 18.009], [1.69, 7.26, 18.226], [-3.703, 10.031, 18.239], [-2.421, 5.864, 17.955], [0.375, 4.428, 18.132], [-5.161, 7.148, 18.235], [-3.668, 3.264, 17.85], [-0.93, 1.921, 18.011], [-6.437, 4.642, 18.134]]}, "structure_relaxed_in_r2scan": {"lattice_angstrom": [[4.013, 8.027, 0.0], [-8.027, 4.013, 0.0], [-0.766, 2.832, 34.722]], "species": ["Pd", "Pd", "Pd", "Pd", "Pd", "Pd", "Pd", "Pd", "Pd", "Ge", "Ge", "Cu", "Ge", "Cu", "Ge", "Cu", "Cu", "Cu", "Cu", "Pd", "Cu", "Ge", "Pd", "Pd", "Ge", "Ge", "Ge", "Cu", "Cu", "Pd", "Pd", "Pd", "Pd", "Ge", "Pd", "Pd", "Pd", "Ge", "Ge", "Ge", "Ge", "Ge", "Ge", "Ge", "Ge", "Ge", "Ge", "Ge", "Ge", "Ge", "Ge", "Ge", "Ge", "Ge", "Ge", "Ge", "Ge", "Ge", "Ge", "Ge", "Ge", "Ge", "Ge", "Ge", "Ge", "Ge", "Ge", "Ge", "Ge", "Ge", "Ge", "Ge", "Ge", "Ge", "Ge", "Ge", "Ge", "Ge", "Ge", "Ge", "Ge", "Ge", "Ge", "Ge", "Ge", "Ge", "Ge", "Ge", "Ge", "Ge", "Ge", "Ge", "Pd", "Ge", "Ge", "Ge", "Pd", "Pd", "Ge", "Ge", "Pd", "Ge", "Pd", "Ge", "Pd", "Ge", "Cu", "Pd", "Ge", "Cu", "Cu", "Pd", "Pd", "Pd", "Cu", "Cu", "Ge", "Cu", "Cu", "Ge", "Ge", "Cu", "Ge", "Pd", "Cu", "Ge", "Pd", "Pd", "Pd", "Pd", "Pd", "Pd", "Pd", "Pd", "Cu", "Cu", "Cu", "Cu", "Cu", "Cu", "Cu", "Cu", "Cu", "Pd", "Pd", "Pd", "Pd", "Pd", "Pd", "Pd", "Pd", "Pd", "Cu", "Cu", "Cu", "Cu", "Cu", "Cu", "Cu", "Cu", "Cu"], "cartesian_positions_angstrom": [[-3.548, 2.27, -15.249], [1.748, 6.561, -15.198], [0.309, 3.704, -15.167], [-4.986, 6.39, -15.034], [-2.211, 5.118, -15.157], [-3.608, 9.248, -15.007], [-0.948, 1.066, -15.16], [-0.868, 7.807, -15.08], [-6.395, 3.77, -14.959], [-2.97, 7.19, -13.804], [-1.698, 2.968, -13.752], [-5.773, 8.477, -13.675], [-0.074, 5.81, -13.757], [-4.186, 4.164, -13.738], [-4.488, 11.199, -13.61], [-1.392, 9.866, -13.441], [-7.053, 5.889, -13.39], [1.128, 8.547, -13.332], [-3.643, 9.278, -12.304], [-2.165, 5.023, -12.363], [-4.675, 6.178, -12.397], [-5.934, 3.975, -12.145], [-1.138, 7.598, -12.074], [-0.232, 0.252, -11.407], [-0.256, 2.85, -11.416], [-5.732, 8.213, -11.332], [0.039, 9.684, -11.381], [0.254, 5.364, -11.392], [1.298, 7.56, -10.92], [-3.96, 4.041, -10.507], [-2.158, 10.179, -10.285], [-6.147, 5.969, -10.22], [-2.018, 1.953, -9.979], [-1.792, 5.81, -10.009], [-3.479, 7.466, -10.395], [3.119, 5.94, -9.844], [0.47, 6.005, -8.878], [2.123, 7.963, -8.606], [-6.013, 4.036, -8.637], [2.03, 3.869, -8.568], [-2.085, 8.43, -8.567], [-2.05, 3.837, -8.457], [-0.014, 8.023, -7.208], [-4.025, 8.021, -7.079], [4.072, 7.982, -7.123], [-0.003, 3.976, -7.094], [-4.082, 4.025, -7.085], [0.006, 10.02, -5.696], [-4.006, 6.016, -5.659], [-4.021, 10.029, -5.66], [0.01, 1.96, -5.675], [-0.016, 6.027, -5.691], [2.007, 6.02, -4.257], [-2.007, 2.007, -4.257], [-2.007, 6.02, -4.257], [-2.007, 10.033, -4.257], [-6.02, 6.02, -4.257], [2.007, 8.027, -2.838], [-2.007, 4.013, -2.838], [-2.007, 8.027, -2.838], [-6.02, 4.013, -2.838], [-6.02, 8.027, -2.838], [-4.013, 8.027, -1.419], [0.0, 0.0, -1.419], [0.0, 4.013, -1.419], [0.0, 8.027, -1.419], [-4.013, 4.013, -1.419], [-4.013, 10.033, 0.0], [0.0, 2.007, 0.0], [0.0, 6.02, 0.0], [0.0, 10.033, 0.0], [-4.013, 6.02, 0.0], [-2.007, 6.02, 1.419], [-2.007, 10.033, 1.419], [-6.02, 6.02, 1.419], [2.007, 6.02, 1.419], [-2.007, 2.007, 1.419], [-2.007, 8.027, 2.838], [-6.02, 4.013, 2.838], [-6.02, 8.027, 2.838], [2.007, 8.027, 2.838], [-2.007, 4.013, 2.838], [0.0, 4.013, 4.257], [0.0, 8.027, 4.257], [-4.013, 4.013, 4.257], [-4.013, 8.027, 4.257], [0.0, 0.0, 4.257], [0.186, 5.968, 5.781], [0.074, 10.087, 5.752], [-4.018, 6.042, 5.62], [-4.203, 9.982, 5.723], [0.027, 2.002, 5.67], [2.008, 5.211, 7.292], [-2.083, 9.625, 6.978], [-2.054, 6.879, 6.844], [-5.912, 6.676, 7.01], [3.967, 9.343, 8.054], [-0.942, 4.898, 7.937], [2.481, 7.402, 8.218], [-2.033, 2.718, 7.313], [-0.218, 10.612, 8.638], [-7.152, 8.224, 9.43], [-4.754, 7.464, 9.262], [-5.734, 4.647, 8.683], [-3.278, 10.755, 9.035], [-2.705, 5.9, 9.325], [-1.289, 2.963, 9.769], [-2.019, 8.277, 9.078], [0.406, 8.196, 9.189], [-0.816, 0.408, 10.527], [-3.066, 1.658, 10.909], [-0.519, 6.212, 10.513], [-4.485, 5.03, 10.734], [-5.606, 9.898, 10.431], [-1.494, 10.609, 10.92], [-6.975, 6.092, 10.608], [-3.417, 8.974, 11.142], [-1.022, 8.439, 11.872], [0.415, 4.329, 11.923], [1.418, 7.342, 12.09], [-1.067, 2.245, 12.203], [-5.169, 7.31, 11.906], [-2.41, 5.87, 12.238], [-4.475, 12.012, 13.342], [-3.657, 3.33, 12.446], [-6.285, 4.47, 12.391], [-7.027, 6.547, 13.617], [-5.651, 9.374, 13.346], [-1.757, 10.43, 13.582], [0.926, 9.2, 13.643], [-3.09, 7.972, 13.452], [-4.38, 5.413, 13.702], [-1.611, 4.04, 13.757], [-0.37, 6.533, 13.567], [-1.102, 8.505, 15.162], [1.711, 7.167, 15.106], [-3.812, 9.97, 15.069], [-2.373, 6.074, 15.226], [0.519, 4.629, 15.1], [-5.069, 7.467, 15.085], [-3.742, 3.242, 15.128], [-1.022, 1.858, 15.128], [-6.465, 4.476, 15.086], [-0.276, 6.553, 16.619], [-5.68, 9.295, 16.748], [-3.134, 8.028, 16.665], [-1.631, 3.942, 16.533], [-7.011, 6.576, 16.535], [-4.459, 5.3, 16.537], [0.997, 9.197, 16.542], [-4.404, 11.924, 16.634], [-1.77, 10.589, 16.588], [-1.003, 8.602, 18.004], [1.653, 7.277, 18.192], [-3.714, 10.039, 18.177], [-2.399, 5.928, 17.94], [0.33, 4.507, 18.102], [-5.111, 7.196, 18.174], [-3.693, 3.231, 17.891], [-0.987, 1.944, 17.994], [-6.427, 4.621, 18.101]]}}, {"contact_face": "(100)", "contact_strains_percent": [-4.8, -4.8], "area_angstrom2": 64.4, "formula": "Cu33Ge64Pd41", "electron_barrier_eV": 0.59, "hole_barrier_eV": 0.06, "interface_energy_J_per_m2": -0.15, "k_mesh": [4, 4, 1], "largest_force_eV_per_angstrom": 0.097, "relaxation_settled": true, "thickest_mixed_layer_angstrom": 3.1, "contact_atoms": 74, "contact_atoms_over_3.6_angstrom_from_the_semiconductors": 40, "structure_from_the_learned_potential": {"lattice_angstrom": [[8.027, 0.0, 0.0], [0.0, 8.027, 0.0], [-1.628, -0.006, 37.666]], "species": ["Pd", "Pd", "Pd", "Pd", "Pd", "Pd", "Pd", "Pd", "Cu", "Cu", "Cu", "Cu", "Cu", "Cu", "Cu", "Cu", "Pd", "Ge", "Ge", "Pd", "Ge", "Ge", "Pd", "Pd", "Cu", "Pd", "Pd", "Pd", "Pd", "Ge", "Ge", "Pd", "Ge", "Ge", "Ge", "Ge", "Ge", "Ge", "Ge", "Ge", "Ge", "Ge", "Ge", "Ge", "Ge", "Ge", "Ge", "Ge", "Ge", "Ge", "Ge", "Ge", "Ge", "Ge", "Ge", "Ge", "Ge", "Ge", "Ge", "Ge", "Ge", "Ge", "Ge", "Ge", "Ge", "Ge", "Ge", "Ge", "Ge", "Ge", "Ge", "Ge", "Ge", "Ge", "Ge", "Ge", "Ge", "Ge", "Ge", "Ge", "Ge", "Ge", "Ge", "Ge", "Ge", "Ge", "Ge", "Ge", "Ge", "Ge", "Pd", "Pd", "Pd", "Pd", "Pd", "Pd", "Pd", "Pd", "Cu", "Cu", "Cu", "Cu", "Cu", "Cu", "Cu", "Cu", "Pd", "Pd", "Pd", "Pd", "Pd", "Pd", "Pd", "Pd", "Cu", "Cu", "Cu", "Cu", "Cu", "Cu", "Cu", "Cu", "Pd", "Pd", "Pd", "Pd", "Pd", "Pd", "Pd", "Pd", "Cu", "Cu", "Cu", "Cu", "Cu", "Cu", "Cu", "Cu"], "cartesian_positions_angstrom": [[5.646, 6.023, -16.406], [7.697, 4.007, -16.325], [7.698, 0.016, -16.319], [1.582, 2.011, -16.39], [1.652, 6.023, -16.137], [5.593, 2.012, -16.112], [3.591, 0.024, -16.146], [3.593, 3.997, -16.137], [7.618, 6.022, -14.694], [5.782, 7.893, -14.677], [5.789, 4.154, -14.671], [7.755, 2.013, -14.628], [3.674, 6.026, -14.568], [3.214, 2.005, -14.506], [1.521, 8.001, -14.385], [1.516, 4.043, -14.384], [5.532, 2.008, -13.274], [3.786, 3.998, -13.192], [3.787, 8.046, -13.186], [5.728, 6.028, -12.861], [7.487, 0.146, -12.784], [7.495, 3.879, -12.776], [1.236, 2.005, -12.52], [0.677, 6.029, -12.388], [3.62, 2.013, -11.363], [5.561, 3.72, -11.136], [5.562, 0.301, -11.13], [2.477, 4.306, -11.089], [2.483, 7.744, -11.084], [4.252, 6.022, -10.849], [1.356, 2.01, -9.998], [6.549, 6.021, -9.947], [6.814, 2.011, -9.837], [0.98, 6.025, -9.856], [6.088, 4.088, -8.563], [6.086, 7.955, -8.563], [1.964, 4.024, -8.562], [1.964, 8.026, -8.56], [4.025, 0.008, -7.185], [4.025, 4.014, -7.188], [8.038, 4.008, -7.055], [8.037, 0.012, -7.054], [4.011, 6.023, -5.725], [4.014, 2.012, -5.724], [0.006, 6.022, -5.655], [0.002, 2.01, -5.645], [6.02, 2.007, -4.257], [6.02, 6.02, -4.257], [2.007, 2.007, -4.257], [2.007, 6.02, -4.257], [6.02, 4.013, -2.838], [6.02, 8.027, -2.838], [2.007, 4.013, -2.838], [2.007, 8.027, -2.838], [0.0, 0.0, -1.419], [0.0, 4.013, -1.419], [4.013, 0.0, -1.419], [4.013, 4.013, -1.419], [0.0, 2.007, 0.0], [0.0, 6.02, 0.0], [4.013, 2.007, 0.0], [4.013, 6.02, 0.0], [2.007, 6.02, 1.419], [2.007, 2.007, 1.419], [6.02, 6.02, 1.419], [6.02, 2.007, 1.419], [2.007, 8.027, 2.838], [2.007, 4.013, 2.838], [6.02, 8.027, 2.838], [6.02, 4.013, 2.838], [4.013, 4.013, 4.257], [4.013, 0.0, 4.257], [8.027, 4.013, 4.257], [8.027, 0.0, 4.257], [4.01, 6.019, 5.69], [4.01, 2.006, 5.683], [8.021, 6.019, 5.682], [8.021, 2.006, 5.69], [1.994, 6.013, 7.116], [2.007, 2.0, 7.118], [6.02, 6.014, 7.121], [6.008, 2.0, 7.118], [2.001, 8.018, 8.547], [2.0, 4.006, 8.549], [6.013, 8.019, 8.55], [6.013, 4.005, 8.548], [-0.008, 8.055, 10.028], [4.002, 7.997, 10.029], [-0.011, 3.984, 10.028], [4.004, 4.042, 10.029], [6.01, 8.025, 11.517], [6.01, 4.011, 11.522], [8.016, 2.005, 11.546], [4.004, 6.018, 11.548], [4.0, 2.005, 11.458], [1.996, 8.025, 11.524], [8.019, 6.019, 11.457], [1.996, 4.012, 11.52], [6.066, 6.022, 13.195], [5.955, 2.004, 13.196], [1.948, 6.018, 13.2], [2.044, 2.008, 13.2], [8.021, 4.064, 13.219], [8.017, -0.051, 13.219], [4.0, 3.962, 13.219], [4.005, 8.078, 13.218], [1.998, 4.012, 14.852], [1.998, 8.026, 14.847], [6.012, 4.012, 14.84], [6.013, 8.025, 14.846], [8.02, 6.018, 14.941], [4.002, 2.005, 14.94], [4.013, 6.019, 14.764], [8.01, 2.006, 14.767], [5.936, 6.017, 16.498], [4.02, 4.094, 16.492], [6.078, 2.009, 16.498], [4.015, 7.944, 16.492], [2.095, 6.022, 16.485], [8.007, 3.93, 16.495], [1.907, 2.004, 16.486], [8.012, 8.108, 16.495], [4.011, 6.018, 18.261], [2.011, 4.013, 18.111], [3.985, 2.005, 18.02], [2.011, 8.024, 18.118], [8.036, 6.018, 18.004], [6.007, 4.013, 18.153], [8.009, 2.005, 18.247], [6.007, 8.024, 18.146], [6.14, 6.022, 19.762], [3.962, 3.906, 19.801], [5.871, 2.003, 19.758], [3.967, 8.132, 19.801], [1.917, 6.017, 19.793], [8.081, 4.11, 19.759], [2.068, 2.009, 19.791], [8.075, 7.927, 19.758]]}, "structure_relaxed_in_r2scan": {"lattice_angstrom": [[8.027, 0.0, 0.0], [0.0, 8.027, 0.0], [-1.636, -0.001, 37.627]], "species": ["Pd", "Pd", "Pd", "Pd", "Pd", "Pd", "Pd", "Pd", "Cu", "Cu", "Cu", "Cu", "Cu", "Cu", "Cu", "Cu", "Pd", "Ge", "Ge", "Pd", "Ge", "Ge", "Pd", "Pd", "Cu", "Pd", "Pd", "Pd", "Pd", "Ge", "Ge", "Pd", "Ge", "Ge", "Ge", "Ge", "Ge", "Ge", "Ge", "Ge", "Ge", "Ge", "Ge", "Ge", "Ge", "Ge", "Ge", "Ge", "Ge", "Ge", "Ge", "Ge", "Ge", "Ge", "Ge", "Ge", "Ge", "Ge", "Ge", "Ge", "Ge", "Ge", "Ge", "Ge", "Ge", "Ge", "Ge", "Ge", "Ge", "Ge", "Ge", "Ge", "Ge", "Ge", "Ge", "Ge", "Ge", "Ge", "Ge", "Ge", "Ge", "Ge", "Ge", "Ge", "Ge", "Ge", "Ge", "Ge", "Ge", "Ge", "Pd", "Pd", "Pd", "Pd", "Pd", "Pd", "Pd", "Pd", "Cu", "Cu", "Cu", "Cu", "Cu", "Cu", "Cu", "Cu", "Pd", "Pd", "Pd", "Pd", "Pd", "Pd", "Pd", "Pd", "Cu", "Cu", "Cu", "Cu", "Cu", "Cu", "Cu", "Cu", "Pd", "Pd", "Pd", "Pd", "Pd", "Pd", "Pd", "Pd", "Cu", "Cu", "Cu", "Cu", "Cu", "Cu", "Cu", "Cu"], "cartesian_positions_angstrom": [[5.651, 6.02, -16.482], [7.688, 4.017, -16.321], [7.688, -0.002, -16.303], [1.622, 2.007, -16.405], [1.646, 6.02, -16.132], [5.612, 2.007, -16.136], [3.585, 0.005, -16.203], [3.586, 4.008, -16.186], [7.602, 6.015, -14.7], [5.684, 7.862, -14.732], [5.696, 4.177, -14.73], [7.79, 2.014, -14.713], [3.716, 6.024, -14.593], [3.373, 2.002, -14.558], [1.552, 8.078, -14.44], [1.543, 3.962, -14.44], [5.685, 2.006, -13.271], [3.744, 4.029, -13.184], [3.745, 8.01, -13.175], [5.751, 6.021, -12.847], [7.43, 0.034, -12.987], [7.431, 3.981, -12.97], [0.832, 2.006, -12.357], [0.615, 6.024, -12.316], [3.425, 2.008, -11.775], [5.425, 3.678, -11.103], [5.424, 0.338, -11.1], [2.444, 4.292, -11.052], [2.444, 7.75, -11.047], [4.2, 6.02, -10.858], [1.568, 2.007, -9.946], [6.565, 6.02, -10.043], [6.984, 2.007, -10.133], [1.013, 6.02, -9.79], [6.098, 4.109, -8.624], [6.096, 7.929, -8.624], [1.982, 4.049, -8.494], [1.981, 7.992, -8.492], [4.067, -0.006, -7.171], [4.068, 4.02, -7.172], [8.009, 3.989, -7.062], [8.007, 0.025, -7.062], [4.025, 6.02, -5.711], [4.027, 2.007, -5.72], [-0.006, 6.02, -5.672], [-0.004, 2.007, -5.644], [6.02, 2.007, -4.257], [6.02, 6.02, -4.257], [2.007, 2.007, -4.257], [2.007, 6.02, -4.257], [6.02, 4.013, -2.838], [6.02, 8.027, -2.838], [2.007, 4.013, -2.838], [2.007, 8.027, -2.838], [0.0, 0.0, -1.419], [0.0, 4.013, -1.419], [4.013, 0.0, -1.419], [4.013, 4.013, -1.419], [0.0, 2.007, 0.0], [0.0, 6.02, 0.0], [4.013, 2.007, 0.0], [4.013, 6.02, 0.0], [2.007, 6.02, 1.419], [2.007, 2.007, 1.419], [6.02, 6.02, 1.419], [6.02, 2.007, 1.419], [2.007, 8.027, 2.838], [2.007, 4.013, 2.838], [6.02, 8.027, 2.838], [6.02, 4.013, 2.838], [4.013, 4.013, 4.257], [4.013, 0.0, 4.257], [8.027, 4.013, 4.257], [8.027, 0.0, 4.257], [4.008, 6.02, 5.704], [4.002, 2.007, 5.692], [8.039, 6.02, 5.692], [8.035, 2.007, 5.704], [2.002, 6.013, 7.146], [2.014, 2.014, 7.148], [6.032, 6.027, 7.108], [6.009, 2.0, 7.105], [2.005, 8.026, 8.568], [2.005, 4.014, 8.599], [6.018, 8.028, 8.545], [6.019, 4.012, 8.513], [-0.01, 8.089, 10.011], [4.019, 7.956, 10.01], [-0.049, 3.949, 10.012], [4.058, 4.083, 10.011], [6.014, 8.025, 11.492], [6.014, 4.013, 11.553], [8.009, 2.006, 11.541], [4.014, 6.019, 11.545], [4.009, 2.006, 11.364], [2.002, 8.027, 11.484], [8.019, 6.019, 11.368], [2.002, 4.011, 11.426], [6.104, 6.036, 13.153], [5.921, 1.989, 13.153], [1.922, 6.003, 13.14], [2.077, 2.022, 13.135], [8.055, 4.097, 13.174], [8.02, -0.086, 13.175], [3.971, 3.926, 13.176], [4.006, 8.112, 13.176], [1.996, 4.013, 14.803], [1.996, 8.025, 14.765], [6.015, 4.014, 14.749], [6.015, 8.024, 14.787], [8.024, 6.019, 14.914], [3.995, 2.006, 14.912], [4.01, 6.019, 14.665], [8.016, 2.006, 14.663], [5.915, 6.007, 16.429], [4.029, 4.116, 16.428], [6.103, 2.018, 16.422], [4.005, 7.922, 16.428], [2.113, 6.031, 16.422], [7.996, 3.908, 16.431], [1.886, 1.994, 16.422], [8.019, 8.13, 16.431], [4.008, 6.019, 18.209], [2.004, 4.009, 18.044], [3.995, 2.006, 17.921], [2.004, 8.029, 18.071], [8.03, 6.019, 17.912], [6.004, 4.01, 18.097], [8.009, 2.006, 18.202], [6.004, 8.028, 18.071], [6.157, 6.027, 19.687], [3.965, 3.887, 19.715], [5.884, 1.998, 19.705], [3.981, 8.15, 19.716], [1.887, 6.011, 19.709], [8.055, 4.117, 19.693], [2.089, 2.013, 19.715], [8.039, 7.921, 19.693]]}}], "notes_on_the_results": {"notes": ["at hole barriers under 0.02 eV the Fermi level is inside r²SCAN's own valence band, whose holes may hold the barrier up", "in all of its cells the two crystals have mixed, so the interface isn't abrupt: the barrier there is that of the mixed layer found, and not of the contact's own crystal and face, and the interface energy includes the heat of that reaction, as far as this thin cell and short search let it go", "the search could add or remove atoms at the chemical potentials given, as if from a reservoir, and the interface energy includes what that gained; had the two crystals been their only source, with pure elements left over, the same cells would give −0.21 J/m², or less if those elements reacted in turn"]}, "run_times": ["structure search with the learned potential PET-MAD, 6 runs (106 to 209 atoms): 433 to 1,269 s each on 16 vCPUs (AMD EPYC).", "r²SCAN relaxation in our DFT code, 4 runs (106 to 176 atoms): 271 to 877 s each on 16 vCPUs (AMD EPYC, Intel Xeon).", "r²SCAN single point in our DFT code (176 atoms): 1,326 s on 60 vCPUs (AMD EPYC).", "r²SCAN single point in our DFT code, 2 runs (106 to 138 atoms): 253 to 433 s each on 16 vCPUs (AMD EPYC, Intel Xeon).", "r²SCAN single point in our DFT code (161 atoms): 218 s on 60 vCPUs (AMD EPYC)."]}